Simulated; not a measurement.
{"formula": "C18H16O4S2", "space_group": "P-1", "property": "spin–orbit splittings at the band edges", "method": {"name": "r²SCAN with spin–orbit coupling", "program": "dft", "known_error": "In our tests on 11 semiconductors with no atom heavier than tellurium, r²SCAN's split-off energies were typically 5% under the measured ones (in Carrier and Wei, arXiv:cond-mat/0403409), while its gaps are usually too narrow, and its spin splittings have had only one test against measurement (Sakano et al., arXiv:1205.3005)."}, "notes": ["The bands, and so the gap, were made self-consistent with spin–orbit coupling, with no atom moved.", "The crystal has an inversion, which with time reversal keeps every level twofold, so no band's spins are split.", "Coordinates of k are in the reciprocal axes of the conventional cell."], "caution": "The crystal's structure or ground state is in some doubt; see the notes after the results.", "values": {"r²SCAN_gap_without_the_coupling_eV": 1.0, "r²SCAN_gap_with_the_coupling_eV": 1.0, "valence_top_at": "near k = (−0.42, 0.04, 0.21)", "conduction_bottom_at": "near k = (0.02, −0.23, 0.28)", "valence_spin_splitting_meV": 0, "valence_spin_splitting_coefficient_α_eV_Å": 0, "conduction_spin_splitting_meV": 0, "conduction_spin_splitting_coefficient_α_eV_Å": 0}, "structure": {"cell": {"a": 4.774, "b": 9.218, "c": 9.199, "alpha": 105.48, "beta": 100.04, "gamma": 101.23}, "sites": [["C", "2i", 0.0355, 0.3025, 0.4091], ["C", "2i", 0.0499, 0.8287, 0.5503], ["C", "2i", 0.0968, 0.9194, 0.1042], ["C", "2i", 0.1162, 0.6702, 0.1456], ["C", "2i", 0.1897, 0.1437, 0.014], ["C", "2i", 0.2775, 0.0622, 0.1246], ["C", "2i", 0.3231, 0.9251, 0.6445], ["C", "2i", 0.3545, 0.6319, 0.248], ["C", "2i", 0.4474, 0.8687, 0.759], ["H", "2i", 0.075, 0.1451, 0.5448], ["H", "2i", 0.1025, 0.3844, 0.8473], ["H", "2i", 0.1311, 0.637, 0.025], ["H", "2i", 0.233, 0.396, 0.4613], ["H", "2i", 0.3362, 0.6645, 0.3685], ["H", "2i", 0.3362, 0.507, 0.2068], ["H", "2i", 0.4305, 0.032, 0.6287], ["H", "2i", 0.4302, 0.3075, 0.7583], ["O", "2i", 0.1634, 0.8393, 0.2004], ["O", "2i", 0.3567, 0.2624, 0.012], ["S", "2i", 0.2159, 0.691, 0.7445]], "relaxed_in": "r²SCAN+rVV10", "starting_structure": "a measured one from the Crystallography Open Database"}, "ground_state": {"method": "r²SCAN+rVV10", "program": "dft", "energy_above_hull_meV_per_atom": 241, "magnetic_order": "none"}, "notes_on_the_results": {"notes": ["Without the coupling, neither edge is a threefold level that lies clear of the other bands, so no split-off energy is given.", "The remaining notes are on the crystal's structure and ground state.", "Its volume ends 9% smaller than in the measured structure from which it began. The calculation leaves out thermal and zero-point expansion.", "In our tests on crystals of molecules, so narrow a gap in r²SCAN+rVV10 was typically 25 to 40% narrower than HSE06's, which may itself be too narrow."]}, "run_times": {"this_property": ["r²SCAN single point, 2 runs (40 atoms): 6 s (36 k-points) and 20 s (112 k-points) on 16 vCPUs.", "r²SCAN single point with band energies, 3 runs (40 atoms, 36 k-points): from 9 s (bands at 53 k-points) to 19 s (bands at 101 k-points) on 16 vCPUs (Intel Xeon), summing to 37 s.", "r²SCAN+SOC single point with band energies (40 atoms, 36 k-points, with a search for the band edges over many further k-points): 36 s on 16 vCPUs (Intel Xeon).", "Together these used 26 vCPU-minutes."]}}